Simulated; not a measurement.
{"formula": "NaLa2SbO6", "space_group": "R-3", "property": "effective masses", "method": {"name": "r²SCAN without spin–orbit coupling or phonons, as the bare bands' conductivity masses, averaged over each edge's carriers at 300 K", "program": "The DFT code and BoltzTraP2 26.3.1", "known_error": "In our tests against HSE06 with spin–orbit coupling, r²SCAN's mean masses were 8% off for the electrons of 12 semiconductors and 13% off for the holes of nine, which were mostly too light."}, "notes": ["A carrier's mass is the harmonic mean over directions.", "The distance to the next band is the least at one k-point, among the states within 0.1 eV of the edge.", "Coordinates of k are in the reciprocal axes of the conventional cell.", "The remaining notes are on the crystal's structure and ground state.", "The gap in r²SCAN is typically 20 to 30% too narrow, by our tests."], "values": {"electron_mass_mₑ": 0.97, "electron_masses_by_direction_mₑ": {"in the ab plane": 1.2, "along c": 0.69}, "electron_density_of_states_mass_mₑ": 0.94, "effective_density_of_conduction_states_at_300_K_per_cm3": 2.3e+19, "conduction_bottom_at": "Γ", "distance_to_the_next_conduction_band_eV": 0.22, "hole_mass_mₑ": 1.9, "hole_masses_by_direction_mₑ": {"in the ab plane": 1.7, "along c": 2.3}, "hole_density_of_states_mass_mₑ": 3.9, "effective_density_of_valence_states_at_300_K_per_cm3": 2e+20, "valence_top_at": "zone-boundary point k = (0.5, 0, 0.5)", "distance_to_the_next_valence_band_eV": 0.32}, "structure": {"cell": {"a": 5.875, "c": 13.801}, "sites": [["Na", "3a", 0, 0, 0], ["La", "6c", 0, 0, 0.2571], ["Sb", "3b", 0, 0, 0.5], ["O", "18f", 0.0499, 0.2967, 0.583]], "relaxed_in": "r²SCAN", "starting_structure": "a calculated one from the Alexandria database"}, "ground_state": {"method": "r²SCAN", "program": "dft", "energy_above_hull_meV_per_atom": 30, "magnetic_order": "none"}, "notes_on_the_results": {"notes": ["The remaining notes are on the crystal's structure and ground state.", "The crystal lies 30 meV per atom above another structure of this formula, one from our own calculations in space group P2_1/c."]}, "run_times": {"this_property": ["r²SCAN single point with band energies (10 atoms, 4×4×4 k-mesh, bands at 60 k-points): 6 s on 4 vCPUs (Intel Xeon).", "r²SCAN single point with band energies, 4 runs (10 atoms, 4×4×4 k-mesh): from 8 s (bands at 292 k-points) to 12 s (bands at 320 k-points) on 16 vCPUs (Intel Xeon), summing to 39 s.", "BoltzTraP2, band interpolation and Boltzmann transport (10 atoms, 7 bands, 584 irreducible k-points): 11 s on 4 vCPUs (AMD EPYC).", "Together these used 12 vCPU-minutes."]}}